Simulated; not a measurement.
{"subject": "A step of wet etching: the Ga–O bond of Ga(OH)F(H₂O)–OGa(OH)₂(H₂O), attacked in water by HF, with 3 further water molecules", "context": "The cluster is a free molecule that stands for one site of Ga₂O₃, with no lattice to hold it. A metal starts with at most four neighbours here, fewer than it has in many solids, and so may react far more easily than its film. Its levels include its uptake of water, which is taken to be fast, so they aren't like for like with a nonmetal's. It can take up only the case's own few waters, which it shares with any second metal, so it may still have too few. The etchant is met in dilute HF. Clusters and etchants are crossed systematically, so this needn't be a workable etch, and one step's rate isn't a film's etch rate.", "cluster_smiles": "[OH][Ga]([OH])(<-[OH2])[O:2][Ga:1]([OH])(<-[OH2])[F]", "etchant_smiles": "[FH:3]", "numbered_atoms": "1 is the centre, 2 leaves it, and 3 or an atom like it attacks. Protons on N, O, S and halogens are free to move, so the names are of the starting forms.", "total_charge": 0, "method": {"search": "A learned potential (OrbMol-v2), with a correction for the solvent that we fitted to DFT, searched at random for the complexes, intermediates and saddles, with protons passing directly or by way of the other molecules. It kept only paths on which the named etchant breaks the named bond, though a water may bind the centre too, and which leave the cluster's other bonds whole. So an attack by another of the molecules, on another bond or on a capping group may be faster. It also left out structures with a further bridge to a metal, which can be much lower. Most of that search ran on a quicker network that we taught to copy the potential, which then refined the lowest. A second search tried more of the waters on each metal, and other ways of sharing them and their protons, at the minima and saddles of the likelier paths, and a third did so again at those that then seemed to decide the barrier. DFT converged those that seemed clearly lower, and ωB97M-V chose among them. B3LYP-D4 binds each of a metal's ligands about 10 kJ/mol more weakly than ωB97M-V. That, and its liking for H₃O⁺, were then allowed for in choosing those forms, the paths and the side wells. All structures are closed shells, so no path by way of radicals, or of the solid's own electrons and holes, was searched.", "structures_and_vibrations": "B3LYP-D4 in PySCF, in a C-PCM continuum of water with SMD's radii (but at least 2 Å for metals), then converged the lowest candidates, followed each saddle downhill to both its ends by relaxations in short steps, and gave the vibrations, by differences of its forces. Its basis is def2-SVP on H to F, and def2-TZVP on heavier atoms without the main groups' f functions, with diffuse functions on N, chalcogens and halogens. Every structure, vibration and energy here is from DFT or beyond. ", "energies": "Final energies are single points by PySCF, in the def2-TZVPD basis with density fitting, in SMD's continuum of water at 25 °C, with SMD18's radii for Br and I and at least 2 Å for each metal. Elements past Kr have def2's scalar-relativistic core potentials, and there is no other relativity, no spin–orbit coupling and no counterpoise correction. The second continuum is C-PCM, with 1.2 times the van der Waals radii (1.32 Å for H, and at least 2.4 Å for metals) and no surface tensions. The values in a vacuum are on the same structures. There most ions with two or more negative charges don't bind their last electrons, which only the basis holds in. CCSD(T) is a composite estimate of its basis limit in a vacuum, with ωB97M-V's solvation energy added: Hartree–Fock in quadruple zeta, MP2's correlation extrapolated from triple and quadruple zeta (both by PySCF), and Psi4's DLPNO-CCSD(T) less its local MP2 in triple zeta, with its normal cut-offs, but for a tight one on pairs and looser ones on triples. The bases are jun-cc-pV(n+d)Z for H, B to F and Al to Cl, cc-pwCVnZ for the d block, and aug-cc-pwCVnZ less its highest diffuse shell for the heavier p block, with core potentials from Cu on. The d block's outer cores and the heavier p block's d shells are correlated, and other cores are frozen. On 14 small reactions of ours, the local approximation was 0.014 eV (0.6% of their mean size) from canonical CCSD(T) on average, and at most 0.04 eV (3%), and bound every complex a little too weakly.", "charges_and_bond_orders": "Charges, Wiberg's bond orders (both in intrinsic atomic orbitals) and frontier levels are ωB97M-V's in SMD. Atoms are numbered by their lines in that point's own structure, and angles are in degrees.", "free_energies": "A free energy adds to each method's energy the zero-point and thermal terms of a rigid rotor and harmonic oscillator, with Grimme's free-rotor entropy for soft modes, at 1 mol/L. Each state is the lowest arrangement that was found for it, with no symmetry number or entropy of conformers, so values are for one bond. Changes of conformer and of hydrogen bonds, the moves of protons away from an intermediate's centre or within the reactants' and products' complexes, and a metal's uptake of water are all taken to be fast.", "barriers_and_rates": "The barrier is the largest rise in free energy along the path, from the separate reactants, their complex, or any intermediate that is reached before that rise's top. B3LYP-D4, with estimated thermal terms, judges which minima off the path are so reached. But where such a minimum seemed deep enough to raise the barrier, and its way in lay within about 30 kJ/mol of that top, ωB97M-V at 25 °C settles it for all methods. Every method's barrier is along the path that is lowest by ωB97M-V, which needn't be its own lowest. Rates are Eyring's, with no tunnelling or recrossing. The continuum is that of pure water at 25 °C at every temperature, which is a rough stand-in for a hot or concentrated bath, and its own entropy is counted in the energy. Bringing molecules together costs a gas's entropy here, so a barrier from the separate reactants probably grows too fast with temperature, by roughly 15 kJ/mol in 100 K, and these rates give no reliable activation energy."}, "known_errors": "These calculations missed their check against measurements, in every method. On 31 measured rates of molecules in water, ωB97M-V's barriers are 13 kJ/mol (17%) off on average, which is over a hundredfold in rate. It orders 49 of 53 clearly different pairs of molecules' rates rightly, but its differences are about as far off as the measured ones are large. Against 19 etch rates of Si, Ge and their compounds, each taken as one site's barrier, it's 27 kJ/mol (30%) off, and orders only 16 of 21 clear pairs rightly, so it doesn't predict selectivities. Its 22 activation energies are 30 kJ/mol (51%) too low on average. No molecule tested an oxidation, fluoride's attack on Si, or any bond of Si or Ge but Si–O, and nothing tested HfO₂, ZrO₂, a low-k film or any III–V compound but AlN. For metals, ωB97M-V's barriers are 15 kJ/mol (29%) too low on average for eight exchanges on dissolved Al and Ga. Against nine etch rates of metals' oxides they are 44 (54%) too low, and order only 8 of 14 clear pairs rightly. In our own tests, three new searches in place of the one, with an earlier and less thorough way of following them up, moved 102 barriers by 4 kJ/mol (6%) on average, 13 of them by over 10, and by at most 26. Converging and vibrating the structures again in a triple-zeta basis on every atom moved 21 smaller cases' barriers by 1.2 kJ/mol (1.4%) on average, and by at most 4. The forces leave out the grid's response. Adding it, on a finer grid, moved 34 structures' free energies by 0.3 kJ/mol on average (0.4% of a typical barrier), and by at most 3.", "separate_reactants": {"about": "The zero of every level is the cluster alone at 1 mol/L, and the etchant together with its waters at 1 mol/L, each in the continuum. The cluster's form has OH(Ga) and OH(Ga)(Ga) in place of the named form's O(Ga)(Ga) and OH₂(Ga), since none was found that is clearly lower by ωB97M-V. Its metal has taken up no more water there, so the other levels include any that it then binds.", "cluster": {"centre": "Ga6", "centre's_charge": 1.46, "centre's_neighbours": [{"atoms": "Ga6–O5", "group": "OH(Ga), which leaves", "length_ang": 1.92, "bond_order": 0.47, "charge": -0.82, "hydrogen_bonds_accepted": 0}, {"atoms": "Ga6–O7", "group": "OH", "length_ang": 1.855, "bond_order": 0.61, "charge": -0.85, "hydrogen_bonds_accepted": 1, "angle_from_the_leaving_atom": 100}, {"atoms": "Ga6–O8", "group": "OH", "length_ang": 1.824, "bond_order": 0.72, "charge": -0.93, "hydrogen_bonds_accepted": 0, "angle_from_the_leaving_atom": 113}, {"atoms": "Ga6–F9", "group": "F", "length_ang": 1.818, "bond_order": 0.58, "charge": -0.64, "hydrogen_bonds_accepted": 0, "angle_from_the_leaving_atom": 103}], "highest_filled_eV": -11.099, "lowest_empty_eV": 0.247}, "etchant_with_its_waters": {"molecules": "HF + 3 H₂O", "highest_filled_eV": -11.694}}, "mechanism": "binding first: the metal takes a new group, beside its waters or in place of one, and the bond breaks afterwards", "lowest_path_found": [{"point": "the reactants' complex", "molecules": "Ga₂H₁₂O₈F⁺ + F⁻ + H₂O", "free_energy_at_25_C_kJ_per_mol": {"ωB97M-V": -28.7, "PBE0-D3(BJ)": -19.9, "r²SCAN-D4": -40.7, "LC-ωPBE-D3(BJ)": -21.0, "ωB97M-V in C-PCM": -39.9}, "energy_without_thermal_terms_by_ωB97M-V_kJ_per_mol": -110.6, "centre": "Ga6", "centre's_charge": 1.36, "centre's_neighbours": [{"atoms": "Ga6–O5", "group": "OH(Ga), which leaves", "length_ang": 1.957, "bond_order": 0.45, "charge": -0.84, "hydrogen_bonds_accepted": 0}, {"atoms": "Ga6–O8", "group": "OH₂", "length_ang": 2.037, "bond_order": 0.37, "charge": -0.7, "hydrogen_bonds_accepted": 0, "angle_from_the_leaving_atom": 88}, {"atoms": "Ga6–F9", "group": "F", "length_ang": 1.854, "bond_order": 0.53, "charge": -0.66, "hydrogen_bonds_accepted": 0, "angle_from_the_leaving_atom": 178}, {"atoms": "Ga6–O11", "group": "OH₂", "length_ang": 2.03, "bond_order": 0.38, "charge": -0.7, "hydrogen_bonds_accepted": 0, "angle_from_the_leaving_atom": 89}, {"atoms": "Ga6–O12", "group": "OH₂", "length_ang": 2.044, "bond_order": 0.38, "charge": -0.71, "hydrogen_bonds_accepted": 0, "angle_from_the_leaving_atom": 89}, {"atoms": "Ga6–O13", "group": "OH₂", "length_ang": 2.05, "bond_order": 0.37, "charge": -0.7, "hydrogen_bonds_accepted": 0, "angle_from_the_leaving_atom": 92}]}, {"point": "saddle 1", "what": "Between the two ends of its descents, Ga6–F10 forms and H21 moves from F10 to O3.", "unstable_mode_per_cm": "135i", "that_mode_mostly_changes": ["Ga6–F10", "O3–H21", "F10–H21"], "free_energy_at_25_C_kJ_per_mol": {"ωB97M-V": 4.5, "PBE0-D3(BJ)": 11.7, "r²SCAN-D4": -6.5, "LC-ωPBE-D3(BJ)": 14.2, "ωB97M-V in C-PCM": -5.7}, "energy_without_thermal_terms_by_ωB97M-V_kJ_per_mol": -71.6, "centre": "Ga6", "centre's_charge": 1.39, "centre's_neighbours": [{"atoms": "Ga6–O5", "group": "OH(Ga), which leaves", "length_ang": 1.92, "bond_order": 0.48, "charge": -0.83, "hydrogen_bonds_accepted": 0}, {"atoms": "Ga6–O7", "group": "OH", "length_ang": 1.86, "bond_order": 0.62, "charge": -0.87, "hydrogen_bonds_accepted": 1, "angle_from_the_leaving_atom": 107}, {"atoms": "Ga6–O8", "group": "OH", "length_ang": 1.845, "bond_order": 0.66, "charge": -0.88, "hydrogen_bonds_accepted": 1, "angle_from_the_leaving_atom": 117}, {"atoms": "Ga6–F9", "group": "F", "length_ang": 1.857, "bond_order": 0.53, "charge": -0.67, "hydrogen_bonds_accepted": 0, "angle_from_the_leaving_atom": 98}, {"atoms": "Ga6–F10", "group": "FH", "length_ang": 2.439, "bond_order": 0.16, "charge": -0.58, "hydrogen_bonds_accepted": 0, "angle_from_the_leaving_atom": 83}], "other_changing_bonds": [{"atoms": "O3–H21", "length_ang": 1.229, "bond_order": 0.4}, {"atoms": "F10–H21", "length_ang": 1.124, "bond_order": 0.42}]}, {"point": "intermediate 1", "what": "an intermediate with the bond whole, and a new group other than water on the metal", "molecules": "Ga₂H₁₀O₇F₂ + 2 H₂O", "free_energy_at_25_C_kJ_per_mol": {"ωB97M-V": -43.2, "PBE0-D3(BJ)": -28.4, "r²SCAN-D4": -49.3, "LC-ωPBE-D3(BJ)": -30.6, "ωB97M-V in C-PCM": -53.9}, "energy_without_thermal_terms_by_ωB97M-V_kJ_per_mol": -127.6, "centre": "Ga6", "centre's_charge": 1.37, "centre's_neighbours": [{"atoms": "Ga6–O5", "group": "OH(Ga), which leaves", "length_ang": 2.001, "bond_order": 0.4, "charge": -0.83, "hydrogen_bonds_accepted": 0}, {"atoms": "Ga6–O7", "group": "OH₂", "length_ang": 2.077, "bond_order": 0.34, "charge": -0.69, "hydrogen_bonds_accepted": 0, "angle_from_the_leaving_atom": 86}, {"atoms": "Ga6–O8", "group": "OH₂", "length_ang": 2.05, "bond_order": 0.36, "charge": -0.71, "hydrogen_bonds_accepted": 0, "angle_from_the_leaving_atom": 89}, {"atoms": "Ga6–F9", "group": "F", "length_ang": 1.87, "bond_order": 0.51, "charge": -0.67, "hydrogen_bonds_accepted": 0, "angle_from_the_leaving_atom": 89}, {"atoms": "Ga6–F10", "group": "F", "length_ang": 1.863, "bond_order": 0.52, "charge": -0.67, "hydrogen_bonds_accepted": 0, "angle_from_the_leaving_atom": 174}, {"atoms": "Ga6–O11", "group": "OH₂", "length_ang": 2.046, "bond_order": 0.36, "charge": -0.7, "hydrogen_bonds_accepted": 0, "angle_from_the_leaving_atom": 91}]}, {"point": "saddle 2", "what": "Between the two ends of its descents, Ga6–O5 breaks.", "unstable_mode_per_cm": "123i", "that_mode_mostly_changes": ["O5–Ga6"], "free_energy_at_25_C_kJ_per_mol": {"ωB97M-V": -1.8, "PBE0-D3(BJ)": 4.8, "r²SCAN-D4": -13.6, "LC-ωPBE-D3(BJ)": 7.2, "ωB97M-V in C-PCM": -12.3}, "energy_without_thermal_terms_by_ωB97M-V_kJ_per_mol": -82.2, "centre": "Ga6", "centre's_charge": 1.42, "centre's_neighbours": [{"atoms": "Ga6–O5", "group": "OH(Ga), which leaves", "length_ang": 2.881, "bond_order": 0.09, "charge": -0.85, "hydrogen_bonds_accepted": 1}, {"atoms": "Ga6–O7", "group": "OH₂", "length_ang": 2.016, "bond_order": 0.4, "charge": -0.7, "hydrogen_bonds_accepted": 0, "angle_from_the_leaving_atom": 89}, {"atoms": "Ga6–O8", "group": "OH₂", "length_ang": 2.035, "bond_order": 0.38, "charge": -0.69, "hydrogen_bonds_accepted": 0, "angle_from_the_leaving_atom": 85}, {"atoms": "Ga6–F9", "group": "F", "length_ang": 1.828, "bond_order": 0.56, "charge": -0.65, "hydrogen_bonds_accepted": 0, "angle_from_the_leaving_atom": 176}, {"atoms": "Ga6–F10", "group": "F", "length_ang": 1.836, "bond_order": 0.54, "charge": -0.64, "hydrogen_bonds_accepted": 0, "angle_from_the_leaving_atom": 69}, {"atoms": "Ga6–O11", "group": "OH₂", "length_ang": 1.937, "bond_order": 0.47, "charge": -0.72, "hydrogen_bonds_accepted": 0, "angle_from_the_leaving_atom": 78}]}, {"point": "the products' complex", "molecules": "GaH₈O₄F₂⁺ + GaH₄O₄⁻ + H₂O", "free_energy_at_25_C_kJ_per_mol": {"ωB97M-V": -29.3, "PBE0-D3(BJ)": -17.7, "r²SCAN-D4": -38.8, "LC-ωPBE-D3(BJ)": -19.4, "ωB97M-V in C-PCM": -34.9}, "energy_without_thermal_terms_by_ωB97M-V_kJ_per_mol": -107.3, "centre": "Ga6", "centre's_charge": 1.38, "centre's_neighbours": [{"atoms": "Ga6–O5", "group": "OH(Ga), which leaves", "length_ang": 3.98, "bond_order": 0, "charge": -0.85, "hydrogen_bonds_accepted": 2}, {"atoms": "Ga6–O7", "group": "OH₂", "length_ang": 2.042, "bond_order": 0.36, "charge": -0.7, "hydrogen_bonds_accepted": 0}, {"atoms": "Ga6–O8", "group": "OH₂", "length_ang": 2.101, "bond_order": 0.32, "charge": -0.68, "hydrogen_bonds_accepted": 0}, {"atoms": "Ga6–F9", "group": "F", "length_ang": 1.868, "bond_order": 0.51, "charge": -0.67, "hydrogen_bonds_accepted": 0}, {"atoms": "Ga6–F10", "group": "F", "length_ang": 1.867, "bond_order": 0.51, "charge": -0.67, "hydrogen_bonds_accepted": 0}, {"atoms": "Ga6–O12", "group": "OH₂", "length_ang": 2.013, "bond_order": 0.39, "charge": -0.7, "hydrogen_bonds_accepted": 0}, {"atoms": "Ga6–O13", "group": "OH₂", "length_ang": 1.998, "bond_order": 0.4, "charge": -0.72, "hydrogen_bonds_accepted": 0}]}], "barrier": {"at_25_C_kJ_per_mol": {"ωB97M-V": 41.3, "PBE0-D3(BJ)": 33.3, "r²SCAN-D4": 35.8, "LC-ωPBE-D3(BJ)": 37.8, "ωB97M-V in C-PCM": 41.6}, "range_over_the_methods_kJ_per_mol": 8.3, "that_range_as_percent_of_ωB97M-V's_barrier": 20, "by_ωB97M-V_it_runs": "from intermediate 1 to saddle 2", "its_parts_by_ωB97M-V_kJ_per_mol": {"energy_in_a_vacuum": 19.4, "the_continuum": 25.9, "zero_point_energy": -5.4, "thermal_enthalpy": -2.4, "minus_T_times_entropy": 3.8}, "the_same_rise_by_the_structures'_B3LYP-D4_kJ_per_mol": 36.7}, "rates": [{"celsius": 25, "barrier_by_ωB97M-V_kJ_per_mol": 41.3, "log10_of_the_rate_per_second_with_1_mol_per_L_of_etchant": {"ωB97M-V": 5.5, "PBE0-D3(BJ)": 7.0, "r²SCAN-D4": 6.5, "LC-ωPBE-D3(BJ)": 6.2, "ωB97M-V in C-PCM": 5.5}}, {"celsius": 80, "barrier_by_ωB97M-V_kJ_per_mol": 42.2, "log10_of_the_rate_per_second_with_1_mol_per_L_of_etchant": {"ωB97M-V": 6.6, "PBE0-D3(BJ)": 7.8, "r²SCAN-D4": 7.5, "LC-ωPBE-D3(BJ)": 7.2, "ωB97M-V in C-PCM": 6.6}}], "net_reaction": {"about": "That bond's reaction with the neutral reagent, between separate molecules in the continuum with no explicit water, each at 1 mol/L but for water, which is pure. The form of [OH][Ga]([OH])(<-[OH2])[O][Ga]([OH])(<-[OH2])[F] that is used has OH(Ga) and OH(Ga)(Ga) in place of the named form's O(Ga)(Ga) and OH₂(Ga), since none was found that is clearly lower by ωB97M-V. Against eight measured equilibria, ωB97M-V's net reactions are 28 kJ/mol (109%) too favourable for the four in which HF replaces a borate's OH, and 6 (47%) off on average for the rest. Against the NBS tables (Wagman et al., J. Phys. Chem. Ref. Data 11, Suppl. 2, 1982), ωB97M-V in SMD hydrates a lone HF 14 kJ/mol (43%) too weakly, and a water 4 kJ/mol (16%) too strongly, which by itself makes the side with HF too high.", "smiles": "F + [OH][Ga]([OH])(<-[OH2])[O][Ga]([OH])(<-[OH2])[F] >> [OH][Ga](<-[OH2])([F])[F] + [OH][Ga]([OH])([OH])<-[OH2]", "free_energy_at_25_C_kJ_per_mol": {"ωB97M-V": -0.5, "PBE0-D3(BJ)": 5.8, "r²SCAN-D4": 3.1, "LC-ωPBE-D3(BJ)": 2.4, "CCSD(T)": -1.2, "ωB97M-V in C-PCM": 10.5}, "energy_without_thermal_terms_by_ωB97M-V_kJ_per_mol": 15.4}, "starts_in_the_search": 10444, "series": ["M(OH)F(H₂O)–OM(OH)₂(H₂O), in which what changes is the element M", "Ga(OH)F(H₂O)–OGa(OH)₂(H₂O) with each etchant"], "structures_ang": {"the separate cluster": ["O 0.891 -0.747 2.674", "Ga -0.085 0.346 1.592", "O -1.341 1.393 2.392", "O 1.098 1.487 0.544", "O -0.865 -0.582 0.114", "Ga -0.437 -0.618 -1.757", "O 0.762 0.796 -1.840", "O 0.236 -2.221 -2.307", "F -2.008 -0.177 -2.559", "H 1.490 -1.316 2.167", "H -1.280 1.352 3.359", "H 0.961 2.441 0.674", "H -1.562 -1.206 0.376", "H 1.567 0.588 -2.339", "H -0.465 -2.820 -2.608", "H 1.038 1.284 -0.482"], "the reactants' complex": ["O 2.492 1.156 -1.189", "Ga 2.292 -0.249 0.026", "O 2.482 0.468 1.738", "O 3.237 -1.794 -0.232", "O 0.407 -0.485 -0.082", "Ga -0.916 0.922 0.230", "O -2.176 -2.739 0.152", "O -1.996 -0.410 1.329", "F -2.204 2.213 0.564", "F -0.838 -1.870 -1.895", "O 0.107 1.463 1.898", "O -1.856 0.366 -1.499", "O 0.183 2.275 -0.849", "H 3.287 1.688 -1.036", "H 1.121 1.935 -1.059", "H 3.292 -2.027 -1.171", "H -1.651 -2.529 -0.671", "H -1.675 -3.429 0.613", "H 0.087 -1.116 -0.783", "H -2.085 -1.331 0.914", "H 1.066 1.113 1.944", "H 0.150 2.424 2.026", "H -2.896 -0.096 1.510", "H -1.532 -0.566 -1.775", "H -2.822 0.320 -1.419", "H -0.231 2.498 -1.698", "H 2.675 -0.200 2.414"], "saddle 1": ["O 3.411 -0.596 1.003", "Ga 1.882 -0.119 0.114", "O 1.626 0.161 -1.752", "O 2.244 1.905 0.281", "O 0.129 0.138 0.851", "Ga -1.089 1.560 0.424", "O -0.063 3.004 -0.145", "O -2.764 1.063 -0.169", "F -1.459 2.117 2.156", "F -0.600 0.903 -1.873", "O 1.500 -2.156 -0.122", "O -2.907 -1.504 -0.941", "O -1.004 -2.311 0.735", "H 3.948 0.171 1.248", "H 1.731 -0.654 -2.268", "H 1.402 2.455 0.113", "H 2.574 2.169 1.155", "H -0.112 3.082 -1.110", "H -0.354 -0.721 0.965", "H -3.418 1.237 0.525", "H 0.465 0.542 -1.880", "H 2.115 -2.711 0.384", "H 0.580 -2.412 0.162", "H -2.913 -0.543 -0.671", "H -3.809 -1.821 -0.790", "H -1.341 -2.834 1.478", "H -1.775 -2.122 0.128"], "intermediate 1": ["O 3.331 -0.555 -1.295", "Ga 1.544 -0.389 -0.947", "O 0.452 0.261 -2.322", "O 0.793 -1.890 -0.139", "O 1.109 0.798 0.477", "Ga -0.739 1.358 1.002", "O -0.887 2.107 -0.929", "O -1.419 -0.471 0.376", "F -0.017 2.941 1.688", "F -2.511 1.853 1.297", "O -0.532 0.433 2.815", "O 0.905 -1.757 2.570", "O -2.147 -0.529 -2.205", "H 3.636 0.101 -1.941", "H 0.923 0.457 -3.146", "H -0.403 1.519 -1.580", "H 0.777 -2.697 -0.674", "H -1.805 2.163 -1.241", "H -1.836 -0.452 -0.531", "H -0.701 -1.154 0.279", "H -1.199 -0.344 -2.421", "H -0.091 1.010 3.460", "H 0.019 -0.413 2.764", "H 0.915 -1.921 1.592", "H 0.473 -2.533 2.958", "H -2.308 -1.438 -2.497", "H 1.717 1.544 0.590"], "saddle 2": ["O -2.220 1.656 -1.360", "Ga -1.280 0.105 -1.856", "O -1.679 -1.302 -0.682", "O -1.523 -0.454 -3.592", "O 0.456 0.486 -1.295", "Ga 0.202 1.139 1.499", "O -1.684 1.750 1.134", "O 2.107 0.436 1.650", "F 0.154 1.606 3.266", "F 0.799 2.586 0.538", "O -0.423 -0.693 1.448", "O 1.364 -2.647 1.390", "O 2.444 -0.999 -0.514", "H -3.161 1.626 -1.588", "H -2.626 -1.495 -0.614", "H -2.348 1.216 1.601", "H -1.432 0.278 -4.220", "H -1.967 1.757 0.140", "H 2.397 -0.093 0.844", "H 2.759 1.146 1.768", "H 3.218 -0.955 -1.094", "H 0.265 -1.423 1.508", "H -1.004 -0.943 0.630", "H 0.941 -3.459 1.070", "H 1.848 -2.282 0.615", "H 1.708 -0.470 -0.951", "H 0.684 1.427 -1.335"], "the products' complex": ["O -3.955 1.007 1.080", "Ga -2.325 0.478 0.407", "O -1.381 1.932 -0.282", "O -2.379 -0.762 -0.999", "O -1.183 -0.355 1.651", "Ga 1.555 -0.500 -1.234", "O 0.682 -1.555 0.281", "O 3.300 -0.447 -0.066", "F 2.142 -2.161 -1.854", "F 2.343 0.483 -2.611", "O 1.024 0.998 2.426", "O -0.170 -0.548 -2.270", "O 1.106 1.175 -0.242", "H -4.414 0.276 1.520", "H -1.457 2.724 0.271", "H 3.746 0.417 -0.047", "H 0.178 0.493 2.306", "H 0.370 -2.426 -0.009", "H 3.963 -1.082 -0.387", "H -0.067 -1.130 0.817", "H -1.647 -0.948 2.261", "H -3.120 -0.607 -1.604", "H 1.642 0.366 2.824", "H -0.259 0.207 -2.872", "H -1.068 -0.641 -1.771", "H 1.226 1.109 0.747", "H 0.148 1.499 -0.343"]}, "run_times": ["search by a learned potential (OrbMol-v2) plus a model of solvation (27 atoms): 782 s on 32 vCPUs (AMD EPYC).", "convergence of saddles, with the descents to their ends, by B3LYP-D4 in C-PCM water, in PySCF, 5 runs (27 atoms): 335 to 1,124 s each on 16 vCPUs (AMD EPYC, Intel Xeon).", "relaxation of the lowest candidates by B3LYP-D4 in C-PCM water, in PySCF, 6 runs (27 atoms): 156 to 569 s each on 16 vCPUs (AMD EPYC, Intel Xeon).", "search by a learned potential (OrbMol-v2) plus a model of solvation, 7 runs (11 to 27 atoms): 115 to 1,532 s each on 16 vCPUs (AMD EPYC, Intel Xeon).", "vibrations by B3LYP-D4 in C-PCM water, in PySCF, 7 runs (27 atoms): 612 to 874 s each on 32 vCPUs (AMD EPYC, Intel Xeon).", "def2-TZVPD single points in PySCF, in four functionals in SMD water, and in ωB97M-V also in C-PCM and a vacuum, 11 runs (27 atoms): 686 to 2,086 s each on 8 vCPUs (AMD EPYC, Intel Xeon).", "relaxation of the lowest candidates by B3LYP-D4 in C-PCM water, in PySCF, 2 runs (16 atoms): 171 to 326 s each on 8 vCPUs (AMD EPYC, Intel Xeon).", "vibrations by B3LYP-D4 in C-PCM water, in PySCF, 2 runs (16 atoms): 312 to 379 s each on 16 vCPUs (AMD EPYC).", "def2-TZVPD single points in PySCF, in four functionals in SMD water, and in ωB97M-V also in C-PCM and a vacuum, 7 runs (2 to 16 atoms): 11 to 445 s each on 4 vCPUs (AMD EPYC, Intel Xeon).", "relaxation of the lowest candidates by B3LYP-D4 in C-PCM water, in PySCF, 9 runs (2 to 11 atoms): 12 to 134 s each on 4 vCPUs (AMD EPYC, Intel Xeon).", "vibrations by B3LYP-D4 in C-PCM water, in PySCF, 5 runs (2 to 11 atoms): 7 to 166 s each on 4 vCPUs (AMD EPYC, Intel Xeon).", "search by a learned potential (OrbMol-v2) plus a model of solvation, 3 runs (2 to 10 atoms): 11 to 220 s each on 4 vCPUs (AMD EPYC)."]}